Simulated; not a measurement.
{"formula": "Y5Pt3", "space_group": "P6_3/mcm", "property": "shifts of the vibrations at Γ with pressure", "method": {"name": "harmonic modes at Γ, from force constants by perturbation theory in r²SCAN, in cells with 2% less and more volume, with the shape and atoms relaxed", "program": "The DFT code, with our own scripts for the modes and their slopes", "known_error": "In our only test on a metal, Sb, the slope was nearly twice the measured one, while in 14 insulators without moments, half of 62 measured slopes, all under 10 cm⁻¹ per GPa, were met within 0.4."}, "notes": ["A Grüneisen parameter is −d ln ν/d ln V, and a slope is that times the frequency over the bulk modulus, both at zero pressure and 0 K.", "A line whose frequency is imaginary or zero is given no shift.", "Under 50 cm⁻¹ neither a Grüneisen parameter nor a slope counts as a value, since a small error in the forces can change them much.", "In our tests, two codes' Grüneisen parameters differed by up to 0.15 for lines above 170 cm⁻¹, and mostly by up to 0.4 for those from 90 to 150, and none under 90 was compared. For a line near 90 cm⁻¹ that pressure softens fast, they were −5.9 and −4.4.", "A negative frequency is an imaginary one.", "The k-points can move a metal's low modes far: in our tests a denser mesh raised one by half in one metal, and made a large imaginary one real in another.", "The values leave out spin–orbit coupling.", "The remaining notes are on the crystal's structure and ground state.", "A real form can lie above another if it is made at high pressure or temperature. DFT can also misrank two forms, as r²SCAN puts rutile above anatase, and hcp Co above bcc."], "caution": "Some of these results are doubtful; see the notes after them.", "structure": {"cell": {"a": 8.445, "c": 6.193}, "sites": [["Y", "4d", "1/3", "2/3", 0], ["Y", "6g", 0.248, 0, 0.25], ["Pt", "6g", 0.6055, 0, 0.25]], "relaxed_in": "r²SCAN", "starting_structure": "a calculated one from the Materials Project"}, "values": {"highest_mode_slope_cm-1_per_GPa": null, "highest_mode_gruneisen_parameter": null, "least_gruneisen_parameter_of_modes_from_50_cm-1": null, "modes": [{"frequency_cm-1": -34, "symmetry": "E1g", "allowed_in": "Raman", "gruneisen_parameter": null, "slope_cm-1_per_GPa": null, "kinetic_energy_and_motion": "Pt 62%, Y 38%"}, {"frequency_cm-1": 3, "symmetry": "A2u", "allowed_in": "infrared", "gruneisen_parameter": null, "slope_cm-1_per_GPa": null, "kinetic_energy_and_motion": "Y 67%, Pt 33%"}, {"frequency_cm-1": 49, "symmetry": "E2u", "allowed_in": "neither Raman nor infrared", "gruneisen_parameter": null, "slope_cm-1_per_GPa": null, "kinetic_energy_and_motion": "Pt 91%"}, {"frequency_cm-1": 54, "symmetry": "B2g", "allowed_in": "neither Raman nor infrared", "gruneisen_parameter": null, "slope_cm-1_per_GPa": null, "kinetic_energy_and_motion": "Pt 99%"}, {"frequency_cm-1": 64, "symmetry": "E1g", "allowed_in": "Raman", "gruneisen_parameter": null, "slope_cm-1_per_GPa": null, "kinetic_energy_and_motion": "Y 66%, Pt 34%"}, {"frequency_cm-1": 68, "symmetry": "A2g", "allowed_in": "neither Raman nor infrared", "gruneisen_parameter": null, "slope_cm-1_per_GPa": null, "kinetic_energy_and_motion": "Pt 77%, Y 23%"}, {"frequency_cm-1": 76, "symmetry": "B1u", "allowed_in": "neither Raman nor infrared", "gruneisen_parameter": null, "slope_cm-1_per_GPa": null, "kinetic_energy_and_motion": "Pt 98%"}, {"frequency_cm-1": 77, "symmetry": "E2g", "allowed_in": "Raman", "gruneisen_parameter": null, "slope_cm-1_per_GPa": null, "kinetic_energy_and_motion": "Pt 65%, Y 35%"}, {"frequency_cm-1": 81, "symmetry": "E2g", "allowed_in": "Raman", "gruneisen_parameter": null, "slope_cm-1_per_GPa": null, "kinetic_energy_and_motion": "Pt 62%, Y 38%"}, {"frequency_cm-1": 85, "symmetry": "A1g", "allowed_in": "Raman", "gruneisen_parameter": null, "slope_cm-1_per_GPa": null, "kinetic_energy_and_motion": "Pt 94%"}, {"frequency_cm-1": 88, "symmetry": "E1u", "allowed_in": "infrared", "gruneisen_parameter": null, "slope_cm-1_per_GPa": null, "kinetic_energy_and_motion": "Pt 93%"}, {"frequency_cm-1": 93, "symmetry": "E2g", "allowed_in": "Raman", "gruneisen_parameter": null, "slope_cm-1_per_GPa": null, "kinetic_energy_and_motion": "Pt 62%, Y 38%"}, {"frequency_cm-1": 93, "symmetry": "E2u", "allowed_in": "neither Raman nor infrared", "gruneisen_parameter": null, "slope_cm-1_per_GPa": null, "kinetic_energy_and_motion": "Y 93%"}, {"frequency_cm-1": 102, "symmetry": "B2u", "allowed_in": "neither Raman nor infrared", "gruneisen_parameter": null, "slope_cm-1_per_GPa": null, "kinetic_energy_and_motion": "Pt 100%"}, {"frequency_cm-1": 102, "symmetry": "B1g", "allowed_in": "neither Raman nor infrared", "gruneisen_parameter": null, "slope_cm-1_per_GPa": null, "kinetic_energy_and_motion": "Y 100%"}, {"frequency_cm-1": 107, "symmetry": "E1u", "allowed_in": "infrared", "gruneisen_parameter": null, "slope_cm-1_per_GPa": null, "kinetic_energy_and_motion": "Y 55%, Pt 45%"}, {"frequency_cm-1": 108, "symmetry": "A2g", "allowed_in": "neither Raman nor infrared", "gruneisen_parameter": null, "slope_cm-1_per_GPa": null, "kinetic_energy_and_motion": "Y 77%, Pt 23%"}, {"frequency_cm-1": 115, "symmetry": "E1g", "allowed_in": "Raman", "gruneisen_parameter": null, "slope_cm-1_per_GPa": null, "kinetic_energy_and_motion": "Y 95%"}, {"frequency_cm-1": 123, "symmetry": "A2u", "allowed_in": "infrared", "gruneisen_parameter": null, "slope_cm-1_per_GPa": null, "kinetic_energy_and_motion": "Y 89%"}, {"frequency_cm-1": 124, "symmetry": "B2g", "allowed_in": "neither Raman nor infrared", "gruneisen_parameter": null, "slope_cm-1_per_GPa": null, "kinetic_energy_and_motion": "Y 99%"}, {"frequency_cm-1": 125, "symmetry": "A1g", "allowed_in": "Raman", "gruneisen_parameter": null, "slope_cm-1_per_GPa": null, "kinetic_energy_and_motion": "Y 94%"}, {"frequency_cm-1": 128, "symmetry": "E2g", "allowed_in": "Raman", "gruneisen_parameter": null, "slope_cm-1_per_GPa": null, "kinetic_energy_and_motion": "Y 89%"}, {"frequency_cm-1": 130, "symmetry": "E2u", "allowed_in": "neither Raman nor infrared", "gruneisen_parameter": null, "slope_cm-1_per_GPa": null, "kinetic_energy_and_motion": "Y 98%"}, {"frequency_cm-1": 136, "symmetry": "B1u", "allowed_in": "neither Raman nor infrared", "gruneisen_parameter": null, "slope_cm-1_per_GPa": null, "kinetic_energy_and_motion": "Y 98%"}, {"frequency_cm-1": 143, "symmetry": "E1u", "allowed_in": "infrared", "gruneisen_parameter": null, "slope_cm-1_per_GPa": null, "kinetic_energy_and_motion": "Y 97%"}, {"frequency_cm-1": 145, "symmetry": "B2u", "allowed_in": "neither Raman nor infrared", "gruneisen_parameter": null, "slope_cm-1_per_GPa": null, "kinetic_energy_and_motion": "Y 100%"}, {"frequency_cm-1": 162, "symmetry": "E1u", "allowed_in": "infrared", "gruneisen_parameter": null, "slope_cm-1_per_GPa": null, "kinetic_energy_and_motion": "Y 98%"}, {"frequency_cm-1": 183, "symmetry": "E2g", "allowed_in": "Raman", "gruneisen_parameter": null, "slope_cm-1_per_GPa": null, "kinetic_energy_and_motion": "Y 100%"}, {"frequency_cm-1": 215, "symmetry": "B1u", "allowed_in": "neither Raman nor infrared", "gruneisen_parameter": null, "slope_cm-1_per_GPa": null, "kinetic_energy_and_motion": "Y 100%"}, {"frequency_cm-1": 221, "symmetry": "A2g", "allowed_in": "neither Raman nor infrared", "gruneisen_parameter": null, "slope_cm-1_per_GPa": null, "kinetic_energy_and_motion": "Y 99%"}], "bulk_modulus_GPa": 80, "percent_change_of_axes_for_1_percent_of_volume": {"a": 0.22, "c": 0.56}}, "ground_state": {"method": "r²SCAN", "program": "dft", "energy_above_hull_meV_per_atom": 41, "magnetic_order": "none"}, "notes_on_the_results": {"notes": ["The line at 3 cm⁻¹ would turn imaginary within the range of volume, so its slope holds only close to the relaxed crystal.", "If it's really a metal, free electrons largely hide the infrared lines.", "An imaginary frequency means that in r²SCAN the crystal would distort along that vibration. Moving the atoms along the vibration at 34i cm⁻¹ would lower the space group to C2/c or C2/m, or further, depending on how its components are combined.", "No shift counts as a value, since the structure is unstable as calculated.", "Its harmonic spectrum, by frozen waves, has a mode of 34i cm⁻¹ at Γ, so the crystal may distort at 0 K, and all of this is for the undistorted structure.", "The remaining notes are on the crystal's structure and ground state.", "The crystal lies 41 meV per atom above another structure of this formula, one from Alexandria in space group P4/ncc."]}, "run_times": {"this_property": ["r²SCAN relaxation in a fixed cell, 7 runs (16 atoms, 288 k-points): from 8 s (1 step) to 25 s (4 steps) on 16 vCPUs (AMD EPYC), summing to 1.9 min.", "r²SCAN DFPT Γ-point phonons with their ground state, 3 runs (16 atoms, 288 k-points): 17 to 25 min each on 16 vCPUs, summing to 61 min.", "Together these used 17 vCPU-hours."]}}